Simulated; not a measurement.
{"formula": "ZrTiO4", "space_group": "C2/m", "property": "elastic stiffness", "method": {"name": "r²SCAN, from the stresses under strains of about 1% with the atoms relaxed, at 0 K", "program": "dft", "known_error": "In our tests of r²SCAN on semiconductors and insulators without moments, the bulk modulus was typically 6% from the measured one (167 crystals), and the shear modulus 4%, mostly too high (57)."}, "notes": ["The constants are the independent ones, in Voigt's notation, with x along a and y in the plane of a and b.", "The first three moduli are a polycrystal's, as Hill's means of Reuss's and Voigt's bounds, and they give the sound speeds and the Debye temperature. The hydrostatic bulk modulus is a single crystal's, in the limit of zero pressure. The minimum conductivity is Cahill's estimate of what vibrations alone would carry in the same solid fully disordered, at high temperature, and isn't the crystal's.", "An elastically stable crystal can still have unstable vibrations.", "The remaining notes are on the crystal's structure and ground state.", "In a wide-gap oxide of Ti, V, Nb, Ta, Mo or W, the gap in r²SCAN is typically 0 to 15% below the measured edge of absorption, by our tests."], "values": {"bulk_modulus_GPa": 176, "shear_modulus_GPa": 49.8, "young_modulus_GPa": 136, "poisson_ratio": 0.37, "elastically_stable": true, "elastic_constants_GPa": {"C11": 283, "C12": 121, "C13": 124, "C22": 248, "C23": 121, "C33": 335, "C44": 29.8, "C55": 39.1, "C66": 40.4, "C15": 6.3, "C25": 0.0, "C35": 16.8, "C46": -7.9}, "density_g_per_cm3": 4.22, "hydrostatic_bulk_modulus_GPa": 174, "bulk_modulus_bounds_GPa": [174, 178], "shear_modulus_bounds_GPa": [44.4, 55.2], "universal_anisotropy_index": 1.2, "bulk_over_shear_modulus": 3.53, "young_moduli_along_x_y_z_GPa": [209, 179, 251], "linear_compressibilities_along_x_y_z_per_TPa": [1.89, 2.4, 1.46], "longitudinal_sound_speed_km_per_s": 7.58, "transverse_sound_speed_km_per_s": 3.43, "mean_sound_speed_km_per_s": 3.87, "debye_temperature_K": 486, "minimum_lattice_thermal_conductivity_W_per_m_K": 1.4}, "measured": ["Measured on ZrTiO4 (alloy, Pbcn): Young's modulus 161 GPa (impulse excitation on ceramics of several porosities).", "Measured on ZrTiO4 (columbite-type (alpha-PbO2), disordered cations, Pbcn): bulk modulus 144 GPa (ceramic, 300 K, high-pressure x-ray diffraction).", "Measured on ZrTiO4 (orthorhombic, Pbcn): density 5.06 g/cm³.", "Measured on ZrTiO4 (orthorhombic, Pbcn): density 5.15 g/cm³ (theoretical density from unit cell)."], "structure": {"cell": {"a": 12.681, "b": 3.86, "c": 6.814, "beta": 106.54}, "sites": [["Zr", "4i", 0.1959, 0, 0.2757], ["Ti", "4i", 0.0961, 0, 0.7012], ["O", "4i", 0.0551, 0, 0.3692], ["O", "4i", 0.1338, 0, 0.9795], ["O", "4i", 0.2554, 0, 0.6459], ["O", "4i", 0.369, 0, 0.3059]], "relaxed_in": "r²SCAN", "starting_structure": "a calculated one from the Alexandria database"}, "ground_state": {"method": "r²SCAN", "program": "dft", "energy_above_hull_meV_per_atom": 72, "magnetic_order": "none"}, "notes_on_the_results": {"notes": ["The remaining notes are on the crystal's structure and ground state.", "Another structure of this formula, one from Alexandria in space group P2/c, lies 67 meV per atom below the crystal."]}, "run_times": {"this_property": ["r²SCAN relaxation in a fixed cell for the elastic constants, 9 runs (12 atoms, 120 k-points): from 7 s (6 steps) to 25 s (8 steps) on 16 vCPUs (AMD EPYC), summing to 2.1 min."]}}